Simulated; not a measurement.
{"formula": "K2Nd(NO3)5·2H2O", "space_group": "Fdd2", "property": "band gap", "method": {"name": "HSE06, without phonons or spin–orbit coupling", "program": "our DFT code", "known_error": "In our tests on crystals other than halides to which it gave 4 to 6 eV, HSE06 missed 14 measured band gaps by 0.4 eV on average, nearly always too narrow, and 28 edges of absorption by as much, either way."}, "notes": ["The nitrate ion also absorbs light near 4.1 eV, by an excitation within the ion, which a band gap leaves out (in water at 303 nm: Holliman et al., 2017, Sci. Rep. 7, 11105).", "HSE06's band edges were sought on its k-mesh, at points where the ground state's bands lie at or near their edges, and where its own levels pointed to a narrower gap. So a place that symmetry doesn't fix is usually taken from those bands, and is only rough.", "Real 4f levels can lie within the gap, and absorb light below it.", "Coordinates of k are in the reciprocal axes of the conventional cell.", "The remaining notes are on the crystal's structure and ground state.", "Nd is calculated as trivalent, with its 4f electrons held in the core, so their moment and levels are left out. Its PAW file is pslibrary's, regenerated with an added f projector that was set by agreement with VASP."], "structure": {"cell": {"a": 11.202, "b": 21.241, "c": 12.25}, "sites": [["K", "16b", 0.057, 0.1019, 0], ["Nd", "8a", 0, 0, 0.5156], ["N", "8a", 0, 0, 0.7678], ["N", "16b", 0.0106, 0.24, 0.3253], ["N", "16b", 0.0571, 0.0742, 0.3084], ["H", "16b", 0.0364, 0.3543, 0.9734], ["H", "16b", 0.0651, 0.141, 0.5558], ["O", "8a", 0, 0, 0.8685], ["O", "16b", 0.012, 0.3777, 0.0379], ["O", "16b", 0.0294, 0.2114, 0.7775], ["O", "16b", 0.0437, 0.4549, 0.2141], ["O", "16b", 0.0487, 0.4394, 0.8373], ["O", "16b", 0.0667, 0.2999, 0.8566], ["O", "16b", 0.0772, 0.1019, 0.2222], ["O", "16b", 0.1172, 0.232, 0.3407], ["O", "16b", 0.1101, 0.3085, 0.6219]], "relaxed_in": "r²SCAN", "starting_structure": "a calculated one from the Materials Project"}, "values": {"band_gap_eV": 5.6, "gap_type": "direct", "valence_top_at": "near k = (0.3, 0, 0)", "conduction_bottom_at": "near k = (0.3, 0, 0)", "least_direct_gap_eV": 5.6}, "ground_state": {"method": "r²SCAN", "program": "our DFT code", "energy_above_hull_meV_per_atom": 0, "band_gap_eV": 4.11, "magnetic_order_without_4f_moments": "none"}, "notes_on_the_results": {"notes": ["The valence bands are as high at Γ, to within 0.01 eV."]}, "run_times": {"this_property": ["Our DFT code, HSE06 single point with band energies (58 atoms, 9 k-points, bands at 5 k-points): 8.4 min on 16 vCPUs (AMD EPYC)."]}}